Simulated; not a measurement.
{"formula": "NiF3", "space_group": "R-3", "property": "Bader charges", "method": {"name": "r²SCAN+U (U = 2.4 eV on Ni), with Bader's analysis of the density", "program": "our DFT code", "known_error": "In our tests on over 100 crystals, our DFT code's and VASP's mean charges of an element differed by 0.01 e in the median, and by about 0.3 e at most, in perchlorates, where our DFT code's match a calculation with all the electrons."}, "notes": ["Sites are numbered by element in the order of the structure's list, and are given only where an element's atoms differ by 0.05 e or more.", "A Bader charge is not an oxidation state: in a salt it's usually smaller, and in an alloy it also counts how the atoms share the space.", "Our own script averages the atoms' charges, and gives any maximum of the density on a bond between two like atoms of a non-metal or metalloid to those atoms.", "The remaining notes are on the crystal's structure and ground state.", "In our tests on five chlorides and bromides, the gap in r²SCAN with a U was up to 1.5 eV too narrow. We have tested no fluoride, whose gap may be several eV too narrow.", "r²SCAN+U can choose the wrong magnetic order, or give one to a crystal that really has none."], "structure": {"cell": {"a": 4.778, "c": 13.001}, "sites": [["Ni", "3a", 0, 0, 0], ["Ni", "3b", 0, 0, 0.5], ["F", "18f", 0.0212, 0.3687, 0.2462]], "relaxed_in": "r²SCAN+U (U = 2.4 eV on Ni)", "starting_structure": "a calculated one from the Materials Project"}, "values": {"mean_charges_e": {"Ni": 1.75, "F": -0.58}, "charges_of_unlike_sites_e": {"Ni1": 1.61, "Ni2": 1.89}, "mean_basin_volumes_Å3": {"Ni": 7.2, "F": 11.9}}, "ground_state": {"method": "r²SCAN+U", "program": "our DFT code", "energy_above_hull_meV_per_atom": 0, "magnetic_order": "ferromagnetic"}, "run_times": {"this_property": ["Our DFT code, r²SCAN+U single point with Bader charges (8 atoms, 8×8×8 k-mesh, spin-polarised): 31 s on 4 vCPUs (AMD EPYC)."]}}